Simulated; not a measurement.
{"formula": "ZrTaSn", "space_group": "I4/mmm", "property": "Mössbauer parameters", "of": {"nucleus": "119Sn"}, "method": {"name": "r²SCAN", "program": "dft", "known_error": "In our tests its isomer shifts missed 27 measured ones by 0.12 mm/s on average, and its splittings were typically a quarter off, and too large for tin(II)."}, "notes": ["The parameters are for atoms at rest. Velocities are for the γ ray of 23.87 keV. The splitting has the sign of eQVzz, for the excited level's tabulated quadrupole moment Q of −132 mb (Stone, IAEA, INDC(NDS)-0833, 2021).", "The isomer shift is against CaSnO₃ or SnO₂, from the density at the nucleus by a straight line that is fitted to the measured shifts of 27 sites. How well it ranks similar crystals hasn't been tested.", "Spin–orbit coupling is left out, which can move the gradients at and beside Ta and Sn. In our tests it moved some heavy elements' by next to nothing, and Bi's in Bi₂Se₃ by over half."], "values": {"sites": {"Sn": {"isomer_shift_mm_per_s": 1.62, "quadrupole_splitting_mm_per_s": 0.25, "Vzz_1e21_V_per_m2": -3.07, "asymmetry": 0, "Vzz_axis": "along c (towards a neighbouring Zr)"}}}, "structure": {"cell": {"a": 4.052, "c": 15.465}, "sites": [["Zr", "4e", 0, 0, 0.1713], ["Ta", "4c", 0, 0.5, 0], ["Sn", "4e", 0, 0, 0.3631]], "relaxed_in": "r²SCAN", "starting_structure": "a guess, made by putting other elements into a known structure and scaling its cell"}, "ground_state": {"method": "r²SCAN", "program": "dft", "energy_above_hull_meV_per_atom": 23, "magnetic_order": "none"}, "notes_on_the_results": {"notes": ["By Löwdin's projections, Sn's valence shell holds 1.29 s and 3.18 p electrons, of which the p orbital along the axis of Vzz holds 1.11 electrons, and the two across it 1.04 each on average. These counts move charge from anions to cations, so they compare only between sites with like neighbours, and to about 0.03 electron. In our tests an imbalance of under 0.2 electron followed the gradient poorly. In a few test crystals an s electron was worth about +3.6 mm/s of shift, and a p electron −0.4."]}, "run_times": {"this_property": ["r²SCAN single point with electric field gradients (6 atoms, 3,087 k-points): 11 s on 16 vCPUs (AMD EPYC).", "r²SCAN single point with electric field gradients (6 atoms, 1,728 k-points): 18 s on 4 vCPUs (AMD EPYC).", "r²SCAN single point (6 atoms, 800 k-points): 12 s on 4 vCPUs (AMD EPYC).", "Together these used 4.9 vCPU-minutes."]}}